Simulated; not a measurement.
{"series": "The ions of TaCl₃₋ₙ(OH)ₙ, in the gas", "what_changes": "the number of Cl ligands that OH replaces, n", "about": "These values are gathered from the members' own records, and the series may have further members that aren't given here. A pair of members is compared in the methods that have both. The methods disagree on it if two put it in opposite orders, each by more than any stated margin, and it's otherwise too close to tell if one is within that margin. Signs are counted likewise. A percentage is null where the mean size is within the margin. Agreement between methods doesn't show that they're right.", "quantities": [{"quantity": "the vertical ionisation energy, in eV", "methods_and_checks": ["Single points in PySCF, in a triple-zeta basis with diffuse functions (quadruple zeta for CCSD(T)), on ωB97X-D3(BJ) structures, with a shared spin–orbit shift and, unless the value is vertical, zero-point energy. A member may never have been made. The check that follows covers only the members that are marked as within it. On 24 measured vertical ionisation energies of transition metals' compounds (d⁰ and d¹⁰ halides and oxides, metallocenes and two carbonyls), ωB97M-V is off by a mean of 0.22 eV (2.3%), which passes the limit of 5% that was set beforehand, as do its trends."], "members": [{"member": "TaCl3", "note": "The methods disagree on the spin of TaCl3: the triplet is lower in PBE0-D3(BJ), by up to 0.03 eV. The relaxed TaCl3 is taken as the singlet in every method. In ωB97M-V, TaCl3 is a mixture of spins (⟨S²⟩ is 0.43, against 0.00 for a pure singlet), and no energy is corrected for that.", "ωB97M-V": 7.82, "PBE0-D3(BJ)": 7.65, "r²SCAN-D4": 7.6, "B2GP-PLYP-D3(BJ)": 7.61, "CCSD(T)": 7.68}, {"member": "TaCl2(OH)", "note": "The triplet of TaCl2(OH) lies too close to its singlet to be sure of its spin. In ωB97M-V, TaCl2(OH) is a mixture of spins (⟨S²⟩ is 0.32, against 0.00 for a pure singlet), and no energy is corrected for that.", "ωB97M-V": 7.37, "PBE0-D3(BJ)": 7.21, "r²SCAN-D4": 7.16, "B2GP-PLYP-D3(BJ)": 7.18, "CCSD(T)": 7.26}, {"member": "Ta(OH)3", "ωB97M-V": 6.46, "PBE0-D3(BJ)": 6.29, "r²SCAN-D4": 6.17, "B2GP-PLYP-D3(BJ)": 6.36, "CCSD(T)": 6.44}], "agreement": {"margin": 0.05, "all methods": {"on_each_member's_sign": {"agree": 3, "disagree": 0}, "on_each_pair's_order": {"agree": 3, "disagree": 0}}, "PBE0-D3(BJ) against ωB97M-V": {"on_each_member's_sign": {"agree": 3, "disagree": 0}, "on_each_pair's_order": {"agree": 3, "disagree": 0}, "mean_difference": -0.167, "mean_absolute_difference_as_percent_of_the_mean_size": 2.3, "mean_absolute_difference_in_changes_between_members_as_percent_of_their_mean_size": 0.7}, "r²SCAN-D4 against ωB97M-V": {"on_each_member's_sign": {"agree": 3, "disagree": 0}, "on_each_pair's_order": {"agree": 3, "disagree": 0}, "mean_difference": -0.24, "mean_absolute_difference_as_percent_of_the_mean_size": 3.3, "mean_absolute_difference_in_changes_between_members_as_percent_of_their_mean_size": 5.9}, "B2GP-PLYP-D3(BJ) against ωB97M-V": {"on_each_member's_sign": {"agree": 3, "disagree": 0}, "on_each_pair's_order": {"agree": 3, "disagree": 0}, "mean_difference": -0.167, "mean_absolute_difference_as_percent_of_the_mean_size": 2.3, "mean_absolute_difference_in_changes_between_members_as_percent_of_their_mean_size": 8.1}, "CCSD(T) against ωB97M-V": {"on_each_member's_sign": {"agree": 3, "disagree": 0}, "on_each_pair's_order": {"agree": 3, "disagree": 0}, "mean_difference": -0.09, "mean_absolute_difference_as_percent_of_the_mean_size": 1.2, "mean_absolute_difference_in_changes_between_members_as_percent_of_their_mean_size": 8.8}}}, {"quantity": "the adiabatic ionisation energy, in eV", "methods_and_checks": ["Single points in PySCF, in a triple-zeta basis with diffuse functions (quadruple zeta for CCSD(T)), on ωB97X-D3(BJ) structures, with a shared spin–orbit shift and, unless the value is vertical, zero-point energy. A member may never have been made. Each ion has the lowest form that any start reached. Other isomers weren't searched for, and may lie lower. The check that follows covers only the members that are marked as within it. On 23 measured adiabatic ionisation energies of transition metals' compounds (small oxides, carbonyls, Cp compounds and three monofluorides), ωB97M-V is off by a mean of 0.22 eV (2.9%), which passes the limit of 5% that was set beforehand, as do its trends."], "members": [{"member": "TaCl3", "note": "The methods disagree on the spin of TaCl3: the triplet is lower in PBE0-D3(BJ), by up to 0.03 eV. The relaxed TaCl3 is taken as the singlet in every method. In ωB97M-V, TaCl3 is a mixture of spins (⟨S²⟩ is 0.43, against 0.00 for a pure singlet), and no energy is corrected for that.", "ωB97M-V": 7.69, "PBE0-D3(BJ)": 7.52, "r²SCAN-D4": 7.49, "B2GP-PLYP-D3(BJ)": 7.5, "CCSD(T)": 7.59}, {"member": "TaCl2(OH)", "note": "The triplet of TaCl2(OH) lies too close to its singlet to be sure of its spin. In ωB97M-V, TaCl2(OH) is a mixture of spins (⟨S²⟩ is 0.32, against 0.00 for a pure singlet), and no energy is corrected for that.", "ωB97M-V": 7.26, "PBE0-D3(BJ)": 7.09, "r²SCAN-D4": 7.06, "B2GP-PLYP-D3(BJ)": 7.09, "CCSD(T)": 7.18}, {"member": "Ta(OH)3", "ωB97M-V": 6.34, "PBE0-D3(BJ)": 6.17, "r²SCAN-D4": 6.07, "B2GP-PLYP-D3(BJ)": 6.25, "CCSD(T)": 6.36}], "agreement": {"margin": 0.05, "all methods": {"on_each_member's_sign": {"agree": 3, "disagree": 0}, "on_each_pair's_order": {"agree": 3, "disagree": 0}}, "PBE0-D3(BJ) against ωB97M-V": {"on_each_member's_sign": {"agree": 3, "disagree": 0}, "on_each_pair's_order": {"agree": 3, "disagree": 0}, "mean_difference": -0.17, "mean_absolute_difference_as_percent_of_the_mean_size": 2.4, "mean_absolute_difference_in_changes_between_members_as_percent_of_their_mean_size": 0.0}, "r²SCAN-D4 against ωB97M-V": {"on_each_member's_sign": {"agree": 3, "disagree": 0}, "on_each_pair's_order": {"agree": 3, "disagree": 0}, "mean_difference": -0.223, "mean_absolute_difference_as_percent_of_the_mean_size": 3.1, "mean_absolute_difference_in_changes_between_members_as_percent_of_their_mean_size": 5.2}, "B2GP-PLYP-D3(BJ) against ωB97M-V": {"on_each_member's_sign": {"agree": 3, "disagree": 0}, "on_each_pair's_order": {"agree": 3, "disagree": 0}, "mean_difference": -0.15, "mean_absolute_difference_as_percent_of_the_mean_size": 2.1, "mean_absolute_difference_in_changes_between_members_as_percent_of_their_mean_size": 7.4}, "CCSD(T) against ωB97M-V": {"on_each_member's_sign": {"agree": 3, "disagree": 0}, "on_each_pair's_order": {"agree": 3, "disagree": 0}, "mean_difference": -0.0533, "mean_absolute_difference_as_percent_of_the_mean_size": 0.9, "mean_absolute_difference_in_changes_between_members_as_percent_of_their_mean_size": 8.9}}}, {"quantity": "the adiabatic electron affinity, in eV", "methods_and_checks": ["Single points in PySCF, in a triple-zeta basis with diffuse functions (quadruple zeta for CCSD(T)), on ωB97X-D3(BJ) structures, with a shared spin–orbit shift and, unless the value is vertical, zero-point energy. A member may never have been made. Each ion has the lowest form that any start reached. Other isomers weren't searched for, and may lie lower. The check that follows covers only the members that are marked as within it. On 36 measured adiabatic electron affinities of transition metals' compounds (mostly oxides and carbonyls, with only two halides), ωB97M-V is off by a mean of 0.20 eV (9.8%), which passes the limit of 12% that was set beforehand, as do its trends."], "members": [{"member": "TaCl3", "note": "The methods disagree on the spin of TaCl3: the triplet is lower in PBE0-D3(BJ), by up to 0.03 eV. The relaxed TaCl3 is taken as the singlet in every method. In ωB97M-V, TaCl3 is a mixture of spins (⟨S²⟩ is 0.43, against 0.00 for a pure singlet), and no energy is corrected for that. Its own record has more doubts.", "ωB97M-V": 1.27, "PBE0-D3(BJ)": 1.42, "r²SCAN-D4": 1.28, "B2GP-PLYP-D3(BJ)": 1.24, "CCSD(T)": 1.3}, {"member": "TaCl2(OH)", "note": "TaCl2(OH)⁻ has 1 new Ta–H contact at a bonding distance (2.27 Å). So this value isn't comparable with an intact ion's. The triplet of TaCl2(OH) lies too close to its singlet to be sure of its spin. In ωB97M-V, TaCl2(OH) is a mixture of spins (⟨S²⟩ is 0.32, against 0.00 for a pure singlet), and no energy is corrected for that.", "ωB97M-V": 0.88, "PBE0-D3(BJ)": 0.92, "r²SCAN-D4": 0.87, "B2GP-PLYP-D3(BJ)": 0.97, "CCSD(T)": 1.03}, {"member": "Ta(OH)3", "note": "In ωB97M-V the anion lies above the neutral and a free electron, so it's at best metastable. In the reference determinant of B2GP-PLYP-D3(BJ), Ta(OH)3⁻ is a mixture of spins (⟨S²⟩ is 0.93, against 0.75 for a pure doublet), which makes B2GP-PLYP-D3(BJ) less sure.", "ωB97M-V": -0.11, "PBE0-D3(BJ)": 0.03, "r²SCAN-D4": 0.07, "B2GP-PLYP-D3(BJ)": -0.1, "CCSD(T)": 0.02}], "agreement": {"margin": 0.05, "all methods": {"on_each_member's_sign": {"agree": 2, "disagree": 1}, "on_each_pair's_order": {"agree": 3, "disagree": 0}}, "PBE0-D3(BJ) against ωB97M-V": {"on_each_member's_sign": {"agree": 2, "disagree": 0, "too_close_to_tell": 1}, "on_each_pair's_order": {"agree": 3, "disagree": 0}, "mean_difference": 0.11, "mean_absolute_difference_as_percent_of_the_mean_size": 14.6, "mean_absolute_difference_in_changes_between_members_as_percent_of_their_mean_size": 8.0}, "r²SCAN-D4 against ωB97M-V": {"on_each_member's_sign": {"agree": 2, "disagree": 1}, "on_each_pair's_order": {"agree": 3, "disagree": 0}, "mean_difference": 0.06, "mean_absolute_difference_as_percent_of_the_mean_size": 8.8, "mean_absolute_difference_in_changes_between_members_as_percent_of_their_mean_size": 13.8}, "B2GP-PLYP-D3(BJ) against ωB97M-V": {"on_each_member's_sign": {"agree": 3, "disagree": 0}, "on_each_pair's_order": {"agree": 3, "disagree": 0}, "mean_difference": 0.0233, "mean_absolute_difference_as_percent_of_the_mean_size": 5.8, "mean_absolute_difference_in_changes_between_members_as_percent_of_their_mean_size": 8.7}, "CCSD(T) against ωB97M-V": {"on_each_member's_sign": {"agree": 2, "disagree": 0, "too_close_to_tell": 1}, "on_each_pair's_order": {"agree": 3, "disagree": 0}, "mean_difference": 0.103, "mean_absolute_difference_as_percent_of_the_mean_size": 13.7, "mean_absolute_difference_in_changes_between_members_as_percent_of_their_mean_size": 8.7}}}, {"quantity": "the peak of the total cross section for ionisation by electrons, in Å²", "methods_and_checks": ["The binary-encounter-Bethe (BEB) model, on PySCF's Hartree–Fock orbitals with its threshold moved to DFT's ionisation energy, or on G₀W₀'s levels from ωB97X-D3(BJ). Both have core potentials beyond Ne. On 1 measured peak cross section of a transition metal's compound, BEB on Hartree–Fock's levels is off by 0.30 Å² (2.0%), but that is too few to judge."], "members": [{"member": "TaCl3", "note": "The methods disagree on the spin of TaCl3: the triplet is lower in PBE0-D3(BJ), by up to 0.03 eV. The relaxed TaCl3 is taken as the singlet in every method. In ωB97M-V, TaCl3 is a mixture of spins (⟨S²⟩ is 0.43, against 0.00 for a pure singlet), and no energy is corrected for that.", "BEB on Hartree–Fock's levels": 13.6, "BEB on G₀W₀'s levels": 15.2}, {"member": "TaCl2(OH)", "note": "The triplet of TaCl2(OH) lies too close to its singlet to be sure of its spin. In ωB97M-V, TaCl2(OH) is a mixture of spins (⟨S²⟩ is 0.32, against 0.00 for a pure singlet), and no energy is corrected for that.", "BEB on Hartree–Fock's levels": 12.8, "BEB on G₀W₀'s levels": 14.3}, {"member": "Ta(OH)3", "BEB on Hartree–Fock's levels": 10.6, "BEB on G₀W₀'s levels": 12.5}], "agreement": {"BEB on G₀W₀'s levels against BEB on Hartree–Fock's levels": {"on_each_member's_sign": {"agree": 3, "disagree": 0}, "on_each_pair's_order": {"agree": 3, "disagree": 0}, "mean_difference": 1.67, "mean_absolute_difference_as_percent_of_the_mean_size": 13.5, "mean_absolute_difference_in_changes_between_members_as_percent_of_their_mean_size": 13.3}}}, {"quantity": "the mean static electronic polarisability, in Å³", "methods_and_checks": ["ωB97M-V without its VV10 term, in PySCF, with all electrons in x2c-TZVPPall and diffuse functions. The polarisability is the electronic part alone, from the dipole in small static fields. The check that follows covers only the members that are marked as within it. On 16 measured polarisabilities (of hydrides, halides, three metallocenes and OsO4), ωB97M-V is off by a mean of 0.31 Å³ (3.6%), which passes the limit of 6% that was set beforehand, as do its trends."], "members": [{"member": "TaCl3", "note": "The methods disagree on the spin of TaCl3: the triplet is lower in PBE0-D3(BJ), by up to 0.03 eV. The relaxed TaCl3 is taken as the singlet in every method. In ωB97M-V, TaCl3 is a mixture of spins (⟨S²⟩ is 0.43, against 0.00 for a pure singlet), and no energy is corrected for that.", "ωB97M-V": 13.2}, {"member": "TaCl2(OH)", "note": "The triplet of TaCl2(OH) lies too close to its singlet to be sure of its spin. In ωB97M-V, TaCl2(OH) is a mixture of spins (⟨S²⟩ is 0.32, against 0.00 for a pure singlet), and no energy is corrected for that.", "ωB97M-V": 11.9}, {"member": "Ta(OH)3", "ωB97M-V": 10.4}]}]}